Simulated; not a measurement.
{"formula": "Cs2AgGaCl6", "space_group": "Fm-3m", "property": "spin–orbit splittings at the band edges", "method": {"name": "r²SCAN with spin–orbit coupling", "program": "dft", "known_error": "In our tests on 11 semiconductors with no atom heavier than tellurium, r²SCAN's split-off energies were typically 5% under the measured ones (in Carrier and Wei, arXiv:cond-mat/0403409), while its gaps are usually too narrow, and its spin splittings have had only one test against measurement (Sakano et al., arXiv:1205.3005)."}, "notes": ["The bands, and so the gap, were made self-consistent with spin–orbit coupling, with no atom moved.", "The crystal has an inversion, which with time reversal keeps every level twofold, so no band's spins are split.", "The remaining notes are on the crystal's structure and ground state.", "r²SCAN+rVV10 puts Cu's and Ag's filled d levels too high, so such a compound's gap is typically 1 to 2 eV too narrow, and can close."], "values": {"r²SCAN_gap_without_the_coupling_eV": 1.46, "r²SCAN_gap_with_the_coupling_eV": 1.44, "valence_top_at": "Γ", "conduction_bottom_at": "Γ", "valence_spin_splitting_meV": 0, "valence_spin_splitting_coefficient_α_eV_Å": 0, "conduction_spin_splitting_meV": 0, "conduction_spin_splitting_coefficient_α_eV_Å": 0}, "structure": {"cell": {"a": 10.184}, "sites": [["Cs", "8c", 0.25, 0.25, 0.25], ["Ag", "4a", 0, 0, 0], ["Ga", "4b", 0.5, 0.5, 0.5], ["Cl", "24e", 0.2656, 0, 0]], "relaxed_in": "r²SCAN+rVV10", "starting_structure": "a calculated one from the Open Quantum Materials Database"}, "ground_state": {"method": "r²SCAN+rVV10", "program": "dft", "energy_above_hull_meV_per_atom": 11, "magnetic_order": "none"}, "notes_on_the_results": {"notes": ["Without the coupling, neither edge is a threefold level that lies clear of the other bands, so no split-off energy is given."]}, "run_times": {"this_property": ["r²SCAN single point, 2 runs (10 atoms): 10 s (4×4×4 k-mesh) and 12 s (5×5×5 k-mesh) on 4 vCPUs (Intel Xeon).", "r²SCAN single point with band energies, 2 runs (10 atoms, 4×4×4 k-mesh): 6 s (bands at 2 k-points) and 9 s (bands at 20 k-points) on 4 vCPUs (Intel Xeon).", "r²SCAN+SOC single point with band energies (10 atoms, 4×4×4 k-mesh, with a search for the band edges over many further k-points): 4 s on 16 vCPUs (AMD EPYC).", "Together these used 3.5 vCPU-minutes."]}}